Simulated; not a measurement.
{"formula": "LiTa6O15", "space_group": "Pmc2_1", "property": "electric field gradients and quadrupole couplings", "method": {"name": "r²SCAN", "program": "dft", "known_error": "In our tests on 74 crystals, 83 quadrupole couplings of various elements lay typically 10% from the measured ones, and within 25% four times in five, though small ones can be far off."}, "notes": ["The gradients are for atoms at rest. Vzz is the tensor's principal value of largest size. A coupling is the size of eQVzz/h, for the isotope's tabulated quadrupole moment Q (Stone, IAEA, INDC(NDS)-0833, 2021). A site's number counts its element's sites in the structure's order.", "Spin–orbit coupling is left out, which can move the gradients at and beside Ta. In our tests it moved some heavy elements' by next to nothing, and Bi's in Bi₂Se₃ by over half."], "caution": "Some of these results are doubtful; see the notes after them.", "values": {"sites": {"Li": {"Vzz_1e21_V_per_m2": 0.18, "asymmetry": 0.73, "Vzz_axis": "at 77° to its shortest bond (to O)", "isotope": "7Li", "quadrupole_coupling_size_MHz": 0.173, "highest_NQR_line_MHz": 0.094}, "Ta1": {"Vzz_1e21_V_per_m2": -14.8, "asymmetry": 0.86, "isotope": "181Ta", "quadrupole_coupling_size_MHz": 1137, "highest_NQR_line_MHz": 224}, "Ta2": {"Vzz_1e21_V_per_m2": -38.5, "asymmetry": 0.37, "isotope": "181Ta", "quadrupole_coupling_size_MHz": 2949, "highest_NQR_line_MHz": 623}, "Ta3": {"Vzz_1e21_V_per_m2": -39.3, "asymmetry": 0.09, "isotope": "181Ta", "quadrupole_coupling_size_MHz": 3012, "highest_NQR_line_MHz": 645}, "Ta4": {"Vzz_1e21_V_per_m2": -39.8, "asymmetry": 0.05, "isotope": "181Ta", "quadrupole_coupling_size_MHz": 3049, "highest_NQR_line_MHz": 653}, "Ta5": {"Vzz_1e21_V_per_m2": 29.4, "asymmetry": 0.27, "isotope": "181Ta", "quadrupole_coupling_size_MHz": 2251, "highest_NQR_line_MHz": 479}, "Ta6": {"Vzz_1e21_V_per_m2": 109, "asymmetry": 0.34, "isotope": "181Ta", "quadrupole_coupling_size_MHz": 8387, "highest_NQR_line_MHz": 1776}, "O1": {"Vzz_1e21_V_per_m2": 1.44, "asymmetry": 0.69, "isotope": "17O", "quadrupole_coupling_size_MHz": 0.89, "highest_NQR_line_MHz": 0.248}, "O2": {"Vzz_1e21_V_per_m2": 0.67, "asymmetry": 0.61, "isotope": "17O", "quadrupole_coupling_size_MHz": 0.416, "highest_NQR_line_MHz": 0.117}, "O3": {"Vzz_1e21_V_per_m2": -0.81, "asymmetry": 0.64, "isotope": "17O", "quadrupole_coupling_size_MHz": 0.503, "highest_NQR_line_MHz": 0.141}, "O4": {"Vzz_1e21_V_per_m2": 0.39, "asymmetry": 0.62, "isotope": "17O", "quadrupole_coupling_size_MHz": 0.242, "highest_NQR_line_MHz": 0.068}, "O5": {"Vzz_1e21_V_per_m2": 1.82, "asymmetry": 0.18, "isotope": "17O", "quadrupole_coupling_size_MHz": 1.13, "highest_NQR_line_MHz": 0.336}, "O6": {"Vzz_1e21_V_per_m2": -4.82, "asymmetry": 0.22, "isotope": "17O", "quadrupole_coupling_size_MHz": 2.99, "highest_NQR_line_MHz": 0.888}, "O7": {"Vzz_1e21_V_per_m2": -4.46, "asymmetry": 0.54, "isotope": "17O", "quadrupole_coupling_size_MHz": 2.76, "highest_NQR_line_MHz": 0.787}, "O8": {"Vzz_1e21_V_per_m2": -4.45, "asymmetry": 0.37, "isotope": "17O", "quadrupole_coupling_size_MHz": 2.76, "highest_NQR_line_MHz": 0.806}, "O9": {"Vzz_1e21_V_per_m2": 3.59, "asymmetry": 0.56, "isotope": "17O", "quadrupole_coupling_size_MHz": 2.22, "highest_NQR_line_MHz": 0.633}, "O10": {"Vzz_1e21_V_per_m2": -2.7, "asymmetry": 0.56, "isotope": "17O", "quadrupole_coupling_size_MHz": 1.67, "highest_NQR_line_MHz": 0.476}, "O11": {"Vzz_1e21_V_per_m2": 2.91, "asymmetry": 0.76, "isotope": "17O", "quadrupole_coupling_size_MHz": 1.8, "highest_NQR_line_MHz": 0.496}, "O12": {"Vzz_1e21_V_per_m2": -2.56, "asymmetry": 0.56, "isotope": "17O", "quadrupole_coupling_size_MHz": 1.58, "highest_NQR_line_MHz": 0.45}, "O13": {"Vzz_1e21_V_per_m2": -3.02, "asymmetry": 0.64, "isotope": "17O", "quadrupole_coupling_size_MHz": 1.87, "highest_NQR_line_MHz": 0.525}, "O14": {"Vzz_1e21_V_per_m2": -1.49, "asymmetry": 0.16, "isotope": "17O", "quadrupole_coupling_size_MHz": 0.921, "highest_NQR_line_MHz": 0.275}, "O15": {"Vzz_1e21_V_per_m2": 0.99, "asymmetry": 0.44, "isotope": "17O", "quadrupole_coupling_size_MHz": 0.614, "highest_NQR_line_MHz": 0.178}}}, "structure": {"cell": {"a": 3.861, "b": 8.984, "c": 16.851}, "sites": [["Li", "2a", 0, 0.1542, 0], ["Ta", "2b", 0.5, 0.0487, 0.1154], ["Ta", "2b", 0.5, 0.1843, 0.8047], ["Ta", "2b", 0.5, 0.1866, 0.422], ["Ta", "2b", 0.5, 0.3157, 0.6113], ["Ta", "2b", 0.5, 0.3967, 0.9923], ["Ta", "2b", 0.5, 0.3992, 0.2313], ["O", "2a", 0, 0.0525, 0.105], ["O", "2a", 0, 0.1776, 0.7988], ["O", "2a", 0, 0.1883, 0.4221], ["O", "2a", 0, 0.315, 0.6136], ["O", "2a", 0, 0.3769, 0.9984], ["O", "2b", 0.5, 0.0041, 0.8685], ["O", "2b", 0.5, 0.1278, 0.6865], ["O", "2b", 0.5, 0.1299, 0.5371], ["O", "2b", 0.5, 0.1807, 0.0234], ["O", "2b", 0.5, 0.1987, 0.1951], ["O", "2b", 0.5, 0.3353, 0.8845], ["O", "2b", 0.5, 0.3386, 0.3364], ["O", "2b", 0.5, 0.3861, 0.4933], ["O", "2b", 0.5, 0.3862, 0.7319], ["O", "2b", 0.5, 0.4526, 0.1142]], "relaxed_in": "r²SCAN", "starting_structure": "a calculated one from the Alexandria database"}, "ground_state": {"method": "r²SCAN", "program": "dft", "energy_above_hull_meV_per_atom": 91, "magnetic_order": "none"}, "notes_on_the_results": {"notes": ["At Ta1, Ta2, Ta3, Ta4, Ta5, Ta6, O1, O2, O3, O4, O5, O6, O7, O8, O9, O10, O11, O12, O13, O14 and O15, a coarser mesh of k-points may change the gradient by up to a quarter, or by 0.04 × 10²¹ V/m² where it is small.", "Where the asymmetry is near 1, Vzz's sign and axis say little."]}, "run_times": {"this_property": ["r²SCAN single point with electric field gradients, 2 runs (44 atoms): 56 s (96 k-points) and 90 s (168 k-points) on 16 vCPUs (AMD EPYC)."]}}